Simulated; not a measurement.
{"molecule": "BBr2(SH)", "what": "The cross section and rate for the ionisation of dibromo(sulfanyl)borane by electrons, with its polarisability, in the gas", "formula": "HBBr2S", "ligands": {"SH": "sulfanyl"}, "about": "Each species is calculated as one molecule in vacuum, in its lowest form found. Molecules are chosen to fill series, and some have never been made.", "series": ["The ions of BBr2X, in the gas", "The ions of BBr₃₋ₙ(SH)ₙ, in the gas"], "method": {"structure": "The lowest form found of the neutral, a singlet, from starts that the learned potential OrbMol-v2 proposed. It was relaxed in ωB97X-D3(BJ), in PySCF.", "cross_section": "The binary-encounter-Bethe (BEB) model of Kim and Rudd (Phys. Rev. A 50, 3954), a formula with no fitted constant, on the binding and kinetic energies of Hartree–Fock orbitals from PySCF 2.15.1. Those are in def2-TZVP. The level with the largest share (95%) of the orbital that ωB97X-D3(BJ)'s ion lacks is moved to ωB97M-V's vertical ionisation energy, as is any that lies above that, and the others keep Hartree–Fock's energies, which are often too deep. The rates depend strongly on those levels, so they're rougher than the peak. It's the total over all the ions that a collision gives, but leaves out excitation followed by autoionisation. Orbitals of like energies are listed together. Atoms beyond Ne have that basis uncontracted, and SBKJC core potentials, after Huo and Kim (Chem. Phys. Lett. 319, 576). Ionisation from those cores is left out.", "on_G₀W₀'s_levels": "The same sum, on ωB97X-D3(BJ)'s orbitals in that basis, with their binding energies from PySCF's G₀W₀ (density-fitted, by analytic continuation), and with no level moved. Each estimates a band of the photoelectron spectrum, without spin–orbit coupling, though beyond about 20 eV a real band often breaks up into satellites. Levels that DFT puts deeper than 40 eV only keep DFT's energies, and are marked so. A level's make-up is Löwdin's, in the free atoms' orbitals.", "dipole_and_polarisability": "ωB97M-V without its VV10 term, in PySCF, with all electrons in x2c-TZVPPall and diffuse functions. The polarisability is the electronic part alone, from the dipole in small static fields."}, "checks_against_measurements": ["On 13 measured peak cross sections of main-group molecules (etchants, CO2 and halides of Si, Ga, Ge and Sn), BEB on Hartree–Fock's levels is off by a mean of 1.54 Å² (20.6%), and it misses the limits that were set beforehand (20% in values, 50% in their differences, and 85% of those with the right sign). Its mean signed error is -9.8%, and its largest is 3.71 Å². Its differences between related molecules are 38% off, and 10 of the 11 that are clearly not zero have the right sign. On those 13, BEB on G₀W₀'s levels is off by 22.7%, and misses the limits too. On 7 more (alcohols, oxides of nitrogen and C2H2), which are too few to judge, the two are off by 12.5% and 20.6%, or 16.1% and 19.5% with a rough value for SiMe4.", "The rates, and the cross sections away from the peak, aren't checked.", "On 240 measured photoelectron bands up to 20 eV, of 50 small closed-shell molecules with no metal (matched in order), G₀W₀ is off by a mean of 0.24 eV (1.6%) and at most 1.0 eV, which passes the limit of 3% that was set beforehand. On 58 measured first bands of closed shells, many with heavy atoms, G₀W₀ is off by a mean of 0.15 eV (1.3%) and at most 0.5 eV, which passes the limit of 3% that was set beforehand. Radicals' aren't checked.", "On 16 measured polarisabilities (of hydrides, halides, three metallocenes and OsO4), ωB97M-V is off by a mean of 0.31 Å³ (3.6%), which passes the limit of 6% that was set beforehand, as do its trends. It had no case like this one, so this counts as unchecked."], "vertical_ionisation_energy_eV": {"ωB97M-V": 10.39, "PBE0-D3(BJ)": 10.17, "r²SCAN-D4": 10.06, "B2GP-PLYP-D3(BJ)": 10.31, "CCSD(T)": 10.44}, "Hartree–Fock_orbitals_[binding_eV,kinetic_eV,electrons]": [[11.0, 18.7, 2, "moved to the ionisation energy"], [11.3, 19.8, 2], [11.7, 19.1, 4], [13.4, 15.9, 2], [13.5, 20.7, 2], [14.7, 19.9, 2], [16.1, 19.3, 2], [18.3, 23.5, 2], [27.3, 13.4, 2], [28.5, 14.0, 2], [29.8, 14.1, 2], [210.6, 296.9, 2]], "BEB_cross_section_Å²": {"12 eV": 0.425, "15 eV": 2.27, "20 eV": 5.61, "30 eV": 9.73, "50 eV": 12.7, "70 eV": 12.9, "100 eV": 12.2, "200 eV": 9.16, "500 eV": 5.14, "1000 eV": 3.06}, "its_peak": {"eV": 64, "Å²": 13.0}, "BEB_rate_coefficient_for_Maxwellian_electrons_m³_per_s": {"kT = 2 eV": {"value": 3.2e-16, "with_the_methods'_highest_and_lowest_ionisation_energies": [3.2e-16, 3.5e-16]}, "kT = 3 eV": {"value": 2.9e-15, "with_the_methods'_highest_and_lowest_ionisation_energies": [2.9e-15, 3e-15]}, "kT = 5 eV": {"value": 1.9e-14, "with_the_methods'_highest_and_lowest_ionisation_energies": [1.9e-14, 2e-14]}, "kT = 10 eV": {"value": 9.8e-14, "with_the_methods'_highest_and_lowest_ionisation_energies": [9.8e-14, 1e-13]}}, "on_G₀W₀'s_levels": {"G₀W₀_levels_[binding_eV,kinetic_eV,electrons,make-up]": [[10.6, 19.0, 2, "68% S 3p, 30% Br 4p"], [10.7, 20.0, 2, "97% Br 4p"], [11.2, 19.3, 4, "90% Br 4p"], [12.7, 16.2, 2, "53% Br 4p, 27% B 2p"], [12.8, 20.9, 2, "46% Br 4p, 31% S 3p"], [13.8, 20.2, 2, "47% Br 4p, 25% S 3p"], [15.2, 19.5, 2, "34% Br 4p, 27% S 3p"], [17.0, 24.0, 2, "29% Br 4p, 26% S 3p"], [23.5, 13.5, 2, "55% S 3s"], [24.3, 14.3, 2, "80% Br 4s, 20% B 2p"], [25.5, 14.4, 2, "67% Br 4s"], [189.7, 296.5, 2, "100% B 1s", "DFT's"]], "BEB_cross_section_Å²": {"12 eV": 0.621, "15 eV": 2.78, "20 eV": 6.44, "30 eV": 10.9, "50 eV": 14.0, "70 eV": 14.2, "100 eV": 13.2, "200 eV": 9.88, "500 eV": 5.52, "1000 eV": 3.28}, "its_peak": {"eV": 62, "Å²": 14.2}, "BEB_rate_coefficient_for_Maxwellian_electrons_m³_per_s": {"kT = 2 eV": 4e-16, "kT = 3 eV": 3.4e-15, "kT = 5 eV": 2.2e-14, "kT = 10 eV": 1.1e-13}, "agreement": "Its first level, at 10.56 eV, is 1% above ωB97M-V's vertical ionisation energy without its spin–orbit shift. Its peak is 10% above that on Hartree–Fock's levels, and its rate at kT = 3 eV is 20% above theirs."}, "in_ωB97M-V": {"dipole_moment_D": 1.16, "mean_polarisability_Å³": 11.6}, "atoms_in_ωB97X-D3(BJ)_Å": "B 0.000 0.000 0.000; Br -0.524 -1.034 1.510; Br -0.997 1.553 -0.472; S 1.424 -0.545 -0.915; H 1.409 0.434 -1.829", "run_times": ["ωB97X-D3(BJ) relaxations of a neutral species, with its vibrations, and its single points in four functionals and with spin–orbit coupling, and its ions at that structure, its Hartree–Fock orbitals and its dipole in small fields, in PySCF (5 atoms): 407 s on 4 vCPUs (AMD EPYC).", "ωB97X-D3(BJ) single points of a neutral and its cation, with the neutral's Hartree–Fock orbitals and G0W0 levels, in PySCF (5 atoms): 53 s on 4 vCPUs (AMD EPYC)."]}